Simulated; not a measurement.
{"formula": "SrLaFeSnO6", "space_group": "Pc", "property": "piezoelectric response", "method": {"name": "r²SCAN+U (U = 2.5 eV on Fe), from the Berry phases and stresses of strained cells, the Born charges and the vibrations at Γ, at 0 K, with those charges from Berry phases, and with the electronic permittivity in HSE06, in its magnetic order", "program": "dft", "known_error": "In our tests of r²SCAN on three crystals like wurtzite, d₃₃ was 2 to 20% from the measured one, and a soft crystal's coefficients, or those whose electrons' and atoms' parts largely cancel, can be much further off; none of those tests was on a magnet."}, "notes": ["Perturbation theory here doesn't take r²SCAN with spin, so the electronic permittivity, on which k² and g rest in part, is HSE06's. In our tests HSE06's electronic permittivity was 5% below the measured one in MnO, and 7 to 25% below PBEsol+U's in four oxides.", "The coefficients are the independent ones of one domain, in Voigt's notation, with x along a and y in the plane of a and b. e is for a held strain, and d for a free crystal. Both change sign in the inverted crystal.", "The values leave out spin–orbit coupling.", "The remaining notes are on the crystal's structure and ground state.", "In our tests on oxides, the gap in r²SCAN with a U missed measured ones by 0.5 eV on average, and was about as often too wide as too narrow.", "r²SCAN+U can choose the wrong magnetic order, or give one to a crystal that really has none."], "values": {"largest_longitudinal_e_C_per_m2": 0.4, "largest_longitudinal_d_pC_per_N": 1.9, "largest_shear_d_pC_per_N": 2.8, "size_of_hydrostatic_d_pC_per_N": 0.8, "largest_longitudinal_g_mV_m_per_N": 10.1, "largest_thickness_coupling_k2_percent": 0.3, "largest_shear_thickness_coupling_k2_percent": 0.3, "largest_clamped_film_e31f_C_per_m2": 0.32, "largest_harvesting_figure_GPa": 0.52, "e_C_per_m2": {"e11": -0.36, "e12": -0.14, "e13": 0.1, "e15": -0.11, "e24": 0.11, "e26": -0.07, "e31": -0.05, "e32": 0.07, "e33": 0.07, "e35": -0.07}, "d_pC_per_N": {"d11": -1.8, "d12": -0.3, "d13": 1.3, "d15": -1.2, "d24": 1.1, "d26": -1.0, "d31": -0.5, "d32": 0.4, "d33": 0.3, "d35": -0.7}, "elastic_constants_GPa": {"C11": 284, "C12": 116, "C13": 130, "C22": 255, "C23": 109, "C33": 268, "C44": 95.9, "C55": 88.4, "C66": 71.9, "C15": 1.5, "C25": 2.6, "C35": -4.4, "C46": 3.8}}, "structure": {"cell": {"a": 5.644, "b": 5.68, "c": 9.771, "beta": 125.16}, "sites": [["Sr", "2a", 0, 0.2231, 0], ["La", "2a", 0.4846, 0.2874, 0.4993], ["Fe", "2a", 0.2445, 0.2481, 0.7504], ["Sn", "2a", 0.7441, 0.2466, 0.2498], ["O", "2a", 0.0064, 0.4708, 0.7877], ["O", "2a", 0.0783, 0.0371, 0.292], ["O", "2a", 0.4264, 0.4731, 0.2117], ["O", "2a", 0.4906, 0.0421, 0.7078], ["O", "2a", 0.5586, 0.2707, 0.9974], ["O", "2a", 0.9128, 0.236, 0.5016]], "relaxed_in": "r²SCAN+U (U = 2.5 eV on Fe)", "starting_structure": "a calculated one from the Materials Project"}, "ground_state": {"method": "r²SCAN+U", "program": "dft", "energy_above_hull_meV_per_atom": 24, "magnetic_order": "antiferromagnetic"}, "notes_on_the_results": {"notes": ["The longitudinal e is largest in size along (x, y, z) = (0.97, 0.00, 0.22), at −0.40 C/m². Of that, −0.17 comes from the electrons with the atoms held, and −0.23 from the atoms' shifts, to which the vibration at 108 cm⁻¹ (74% Sr and 13% Sn, by kinetic energy) gives −0.12.", "A plate's most nearly longitudinal thickness vibration has a coupling k² of up to 0.3%, with the plate's normal along (x, y, z) = (0.98, 0.00, 0.20). Along it, the static permittivity with the cell held is 21.7, and the stiffness against stretching is 286 GPa. A shear thickness vibration's k² is up to 0.3%, with the normal along (x, y, z) = (0.64, 0.00, 0.77). Its motion is along (x, y, z) = (0.74, 0.00, −0.68), with an e of 0.20 C/m² in size and a stiffness at zero field of 73.7 GPa. The static permittivity along that normal is 22.5.", "In a film that its substrate holds in the plane, the transverse coefficient e₃₁,f, which is the charge on its faces for a stretch in the plane, is up to 0.32 C/m² in size, with the film's normal along (x, y, z) = (0.96, 0.00, 0.29). With that normal, e₃₁,f is +0.32 C/m² for a stretch along (x, y, z) = (−0.29, 0.00, 0.96), against +0.05 for one across that. Of the +0.32, +0.16 comes from the electrons with the atoms held, and +0.16 from the atoms' shifts, to which the vibration at 128 cm⁻¹ (42% La, 37% O and 19% Sr, by kinetic energy) gives +0.09. The harvesting figure e₃₁,f²/ε is up to 0.52 GPa, with the normal along (x, y, z) = (0.96, 0.00, 0.28), where the film's relative permittivity is 21.7.", "In size, the largest longitudinal d is 1.9 pC/N, along (x, y, z) = (0.98, 0.00, 0.22). The largest voltage coefficient g of a plate with electrodes on its faces, which is d over the free crystal's permittivity, both along its normal, is 10.1 mV m/N, along (x, y, z) = (0.98, 0.00, 0.22). The largest shear coefficient of any cut is 2.8 pC/N in size, with the field along (x, y, z) = (0.66, 0.00, 0.75), and the shear in a plane that contains the field. The hydrostatic coefficient, which is the polarisation that an equal pressure on all sides gives, is 0.8 pC/N in size.", "For comparison, the crystal was relaxed again and calculated wholly in PBEsol, with a U of 3.5 eV on Fe. Its volume there is 0.8% smaller. Its gap on the k-mesh is then 2.14 eV. That gives a largest longitudinal e of 0.38 C/m² and d of 2.0 pC/N. That relaxation, and any run in PBEsol with phonons or Berry phases, count in this record's times, but not in its values."]}, "run_times": {"this_property": ["r²SCAN+U finite-difference Γ-point phonons with their ground state (40 atoms, 32 k-points, spin-polarised): 21 min on 16 vCPUs (Intel Xeon 6975P-C).", "r²SCAN+U single point with Berry-phase polarisation, 52 runs (40 atoms, spin-polarised): from 63 s to 15 min (both of those: 48 k-points) on 4 vCPUs, summing to 3.8 h.", "r²SCAN+U single point with Berry-phase polarisation, 15 runs (40 atoms, spin-polarised): from 21 s (3×3×3 k-mesh) to 1.9 min (48 k-points) on 16 vCPUs, summing to 14 min.", "r²SCAN+U single point with Berry-phase polarisation, 3 runs (40 atoms, 48 k-points, spin-polarised): 5 to 6 s each on one H100 GPU, summing to 16 s.", "HSE06 single point (40 atoms, 12 k-points, spin-polarised): 80 s on 16 vCPUs (AMD EPYC).", "HSE06 DFPT permittivity and Born charges with their ground state (40 atoms, 12 k-points, further k-points of its own for the field's response, spin-polarised): 11 min on 32 vCPUs (AMD EPYC).", "PBEsol+U single point, 2 runs (40 atoms, spin-polarised): 37 s (16 k-points) and 4.2 min (75 k-points) on 4 vCPUs.", "PBEsol+U relaxation (40 atoms, 16 k-points, spin-polarised, 5 steps): 49 s on 4 vCPUs (AMD EPYC 9R45).", "PBEsol+U single point with band energies (40 atoms, 75 k-points, bands at 69 k-points, spin-polarised): 1.7 min on 16 vCPUs (AMD EPYC).", "PBEsol+U single point with band energies (40 atoms, 75 k-points, bands at 45 k-points, spin-polarised): 6.0 min on 4 vCPUs (AMD EPYC 9R14).", "PBEsol+U DFPT Γ-point phonons, permittivity and Born charges with their ground state (40 atoms, 32 k-points, further k-points of its own for the field's response, spin-polarised): 16 min on 16 vCPUs (AMD EPYC).", "PBEsol+U single point with Berry-phase polarisation, 9 runs (40 atoms, 48 k-points, spin-polarised): 89 s to 4.6 min each on 4 vCPUs (Intel Xeon), summing to 26 min.", "Together these used 38 vCPU-hours and 16 s of an H100."]}}